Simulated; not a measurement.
{"formula": "RbBiCl4", "space_group": "C2/c", "property": "refractive index and optical absorption", "method": {"name": "r²SCAN with spin–orbit coupling, by independent particles, with the shift that would give HSE06's gap without the coupling, and without excitons, local fields or phonons", "program": "dft", "known_error": "In our tests it missed 15 measured gaps of compounds of Tl, Pb or Bi by 0.4 eV on average, mostly too low, and eight refractive indices were 4% too high."}, "notes": ["Each transition is smeared by 0.1 eV, which limits how well an onset is placed.", "The remaining notes are on the crystal's structure and ground state.", "Without spin–orbit coupling, the gap in r²SCAN+rVV10 of a compound of Pb, Bi or Po can be far wider than the real one, as it is in PbTe and Bi₂Te₃.", "With spin–orbit coupling a gap in r²SCAN+rVV10 is usually too narrow, so it needn't be nearer the real one than the gap without."], "caution": "The crystal's structure or ground state is in some doubt; see the notes after the results.", "structure": {"cell": {"a": 7.214, "b": 18.798, "c": 6.163, "beta": 101.88}, "sites": [["Rb", "4e", 0, 0.1829, 0.25], ["Bi", "4e", 0, 0.4278, 0.25], ["Cl", "8f", 0.2185, 0.4525, 0.6582], ["Cl", "8f", 0.2389, 0.3294, 0.1853]], "relaxed_in": "r²SCAN+rVV10", "starting_structure": "a calculated one from the Open Quantum Materials Database"}, "values": {"refractive_index_at_long_wavelengths": 1.87, "electronic_permittivity": 3.51, "refractive_index_at_589_nm": 1.95, "refractive_index_at_589_nm_by_polarisation": {"at 32° from c": 1.91, "at 44° from a": 1.97, "along b": 1.98}, "birefringence_at_long_wavelengths": 0.071, "birefringence_at_589_nm": 0.074, "abbe_number": 14, "onset_of_direct_absorption_at_1_per_μm_eV": 3.62, "onset_above_band_gap_eV": 0.03, "onset_of_direct_absorption_at_10_per_μm_eV": 3.68, "direct_absorption_at_589_nm_per_μm": 0, "efficiency_of_an_ideal_solar_cell_0.5_μm_thick_by_direct_absorption_percent": 0.8}, "ground_state": {"method": "r²SCAN+rVV10", "program": "dft", "energy_above_hull_meV_per_atom": 51, "magnetic_order": "none"}, "notes_on_the_results": {"notes": ["Every transition is moved up by 0.55 eV, which without the coupling would make the least direct gap 4.56 eV, as in HSE06. The coupling narrows r²SCAN's least direct gap by 0.94 eV, to 3.07 eV, which the shift makes 3.62 eV. It narrows r²SCAN's band gap by 0.96 eV, and the same change turns the 4.55 eV in HSE06 into 3.59 eV.", "All polarisations reach 1 per μm together, at 3.62 eV.", "Up to 11 eV, the mean ε₂, smoothed by 0.1 eV, has peaks of 3.2 at 4.1 eV, 4.9 at 5.6 eV, 4.0 at 6.6 eV and 4.0 at 7.3 eV.", "Without the coupling, by the same functional and shift, absorption would reach 1 per μm at 4.62 eV, which is 0.07 eV above its band gap of 4.55 eV; the spread between polarisations would be 0.17 eV; the index at 589 nm would be 1.89; the Abbe number would be 20.8; a film's efficiency would be 0.0%.", "The remaining notes are on the crystal's structure and ground state.", "The crystal's relaxation moved far from the starting structure."]}, "run_times": {"this_property": ["r²SCAN single point, 2 runs (12 atoms): 11 s (24 k-points) and 21 s (90 k-points) on 4 vCPUs (Intel Xeon).", "r²SCAN single point with band energies, 2 runs (12 atoms, 24 k-points): 10 s (bands at 82 k-points) and 13 s (bands at 43 k-points) on 16 vCPUs (Intel Xeon).", "r²SCAN single point with band energies (12 atoms, 24 k-points, bands at 30 k-points): 25 s on 4 vCPUs (Intel Xeon).", "HSE06 single point with band energies (12 atoms, 15 k-points, bands at 7 k-points): 16 s on 16 vCPUs (Intel Xeon).", "r²SCAN+SOC single point with band energies (12 atoms, 24 k-points, with a search for the band edges over many further k-points): 8 s on 16 vCPUs (AMD EPYC).", "r²SCAN+SOC single point with independent-particle optics (12 atoms, 90 k-points, 720-point k-mesh for the optics, 246 bands): 10 min on 16 vCPUs (Intel Xeon).", "r²SCAN single point with independent-particle optics (12 atoms, 90 k-points, 720-point k-mesh for the optics, 123 bands): 34 s on 16 vCPUs (AMD EPYC).", "r²SCAN single point with independent-particle optics (12 atoms, 40 k-points, 123 bands, k·p interpolation between the k-points): 90 s on 4 vCPUs (Intel Xeon).", "Together these used 3.3 vCPU-hours."]}}